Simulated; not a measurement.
{"formula": "Co4GaGe3", "space_group": "R3", "property": "magnetic moments under pressure", "method": {"name": "r²SCAN, from cells of slightly less and more volume with the shape and atoms relaxed, at 0 K", "program": "dft", "known_error": "In our tests of r²SCAN on three strongly magnetic metals, the net moment's fall with pressure was within 12% of the measured one in two of them, but three times too small in YFe₂, and in 29 crystals whose d ln m/d ln V was 1 or more, another meta-GGA found no magnetic order in half, and typically differed by a factor of two in the rest."}, "notes": ["The remaining notes are on the crystal's structure and ground state.", "r²SCAN puts the magnetic metals Cr, Fe and Co too low in energy beside many of their compounds, so one that has been made can seem unstable, most of all where that element is among its competing phases.", "r²SCAN can give a metal moments that are too large, or that the real one lacks, and can choose the wrong order."], "caution": "Some of these results are doubtful; see the notes after them.", "structure": {"cell": {"a": 6.487, "c": 8.068}, "sites": [["Co", "3a", 0, 0, 0], ["Co", "9b", 0.0124, 0.2566, 0.4792], ["Ga", "3a", 0, 0, 0.7016], ["Ge", "9b", 0.1021, 0.713, 0.913]], "relaxed_in": "r²SCAN", "starting_structure": "a calculated one from the Materials Project"}, "values": {"log_moment_slope_with_log_volume": 0.71, "hydrostatic_bulk_modulus_GPa": 172}, "ground_state": {"method": "r²SCAN", "program": "dft", "energy_above_hull_meV_per_atom": 39, "magnetic_order": "ferromagnetic"}, "notes_on_the_results": {"notes": ["With 2% less and more volume (steps of 0.02 in ln V), and the shape and atoms relaxed, in the same magnetic order, the pressure changes by +3.61 and −3.26 GPa, which is a bulk modulus of 172 GPa. Each 1% of volume changes a by 0.32% and c by 0.35%.", "The integral of the spin density's size, which is 0.51 μB per atom, changes by −1.41% when squeezed and by +1.42% when stretched, so d ln m/d ln V is 0.71. The net moment changes by −0.001 and 0.000 μB per formula unit.", "Its elastic constants didn't settle whether the structure is mechanically stable, and these results are for it with its symmetry kept."]}, "run_times": {"this_property": ["r²SCAN relaxation in a fixed cell, 5 runs (8 atoms, 896 k-points, spin-polarised): from 38 s (2 steps) to 63 s (4 steps) on 16 vCPUs (AMD EPYC), summing to 4.0 min."]}}